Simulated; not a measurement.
{"formula": "Mn2NiIn", "space_group": "F-43m", "property": "Bader charges", "method": {"name": "r²SCAN, with Bader's analysis of the density", "program": "our DFT code", "known_error": "In our tests on over 100 crystals, our DFT code's and VASP's mean charges of an element differed by 0.01 e in the median, and by about 0.3 e at most, in perchlorates, where our DFT code's match a calculation with all the electrons."}, "notes": ["Sites are numbered by element in the order of the structure's list, and are given only where an element's atoms differ by 0.05 e or more.", "A Bader charge is not an oxidation state: in a salt it's usually smaller, and in an alloy it also counts how the atoms share the space.", "Our own script averages the atoms' charges, and gives any maximum of the density on a bond between two like atoms of a non-metal or metalloid to those atoms.", "Electrons between the atoms, as in an electride, count as an atom's unless the density has a maximum there.", "The remaining notes are on the crystal's structure and ground state.", "r²SCAN can give a metal moments that are too large, or that the real one lacks, and can choose the wrong order.", "r²SCAN's large moments on Mn made several metals' volumes over 5% too large in our tests."], "values": {"mean_charges_e": {"Mn": 0.35, "Ni": -0.59, "In": -0.11}, "charges_of_unlike_sites_e": {"Mn1": 0.29, "Mn2": 0.41}, "mean_basin_volumes_Å3": {"Mn": 13.3, "Ni": 14.9, "In": 18.0}}, "structure": {"cell": {"a": 6.2}, "sites": [["Mn", "4a", 0, 0, 0], ["Mn", "4c", 0.25, 0.25, 0.25], ["Ni", "4b", 0.5, 0.5, 0.5], ["In", "4d", 0.75, 0.75, 0.75]], "relaxed_in": "r²SCAN", "starting_structure": "a calculated one from the Alexandria database"}, "ground_state": {"method": "r²SCAN", "program": "our DFT code", "energy_above_hull_meV_per_atom": 70, "magnetic_order": "ferrimagnetic"}, "run_times": {"this_property": ["Our DFT code, r²SCAN single point with Bader charges (4 atoms, 15×15×15 k-mesh, spin-polarised): 61 s on 4 vCPUs (Intel Xeon)."]}}